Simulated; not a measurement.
{"material": "amorphous SiO₂/largely crystalline HfO₂ with an oxide layer of 50% Cs and 50% Te", "family": "dipole layers between amorphous silica and largely crystalline hafnia", "design": {"dopant": "Te", "codopant": "Cs", "share": 50}, "added_cations_1e14_per_cm2": {"Cs": 3.63, "Te": 3.63}, "method": "Learned potentials made this structure. NEP89 quenched the two films, and PET-MAD relaxed them, and then, with every mass set to 25 u, melted the middle of the stack at 5000 K, held it at 3200 K for 4.5 ps, cooled it to 1400 K in 9 ps and then to 100 K, and relaxed it. r²SCAN at 500 eV (PAW, Γ point, dipole correction) then relaxed it for up to 12 steps, towards 0.12 eV/Å. Atoms tagged 0 stayed where the potentials put them, and those tagged 2 moved as one body. The undoped stacks' and crystalline oxides' values were calculated beforehand in the DFT code, with the same PAW files. A threshold shift is the vacuum step of a blank, which is the same stack with a layer of HfO₂, less this stack's.", "check_against_measurements": "This method missed its check: for six elements, differences between mean shifts were 0.32 V off, where 0.25 was allowed and predicting no change gives 0.44. That supports a large change's direction, and not its size. The other quantities are unchecked. No measured shift was compared for Cs. No measured shift was compared for Te.", "limits": "There is no silicon channel, gate metal or fixed charge, and the layer was put at the interface by hand. The potentials have no explicit long-range electrostatics. PET-MAD's energies favour large dipoles more than r²SCAN's do, so it probably exaggerates differences between layers. The slab's free faces can set its gap. The melt's height is fixed by an assumed volume for each oxide, which the added thickness mostly repeats.", "note": "This is one small glass. Its step scatters from glass to glass by 0.6 to 1.2 V, depending on the layer, so only the mean of many is a prediction. A state's shares are as the DFT code divides it among the atoms, and another division would give other shares.", "zero_of_the_shifts": "The blank only adds HfO₂ to HfO₂, which should shift nothing, yet its vacuum step lies 0.26 ± 0.05 V from that of the stack with no layer, for an unknown cause. So the zero of these shifts is unsure by about that much, and those from the blank were mostly more negative than the measured ones.", "threshold_shift_of_all_cells_V": {"mean": -1.445, "standard_error": 0.093, "cells": 127, "mean_from_the_stack_with_no_layer": -1.183}, "r2SCAN": {"vacuum_step_hafnia_less_silica_eV": 1.746, "slab_gap_eV": 1.98, "highest_filled_state_shares": {"O": 0.95, "Si": 0.0, "Hf": 0.04, "Cs": 0.0, "Te": 0.0}, "lowest_empty_state_shares": {"O": 0.65, "Si": 0.33, "Hf": 0.0, "Cs": 0.01, "Te": 0.01}, "threshold_shift_V": -3.338, "largest_force_left_eV_per_angstrom": 0.098, "dopants": {"Cs": {"effective_coordination_number": 4.41, "oxygen_bond_angstrom": 2.978, "share_of_its_oxygens_on_Si": 0.11, "share_of_its_oxygens_on_Hf": 0.72}, "Te": {"effective_coordination_number": 3.12, "oxygen_bond_angstrom": 1.89, "share_of_its_oxygens_on_Si": 0.0, "share_of_its_oxygens_on_Hf": 0.67}}, "Si_O_Si_bridges": 48, "oxygens_on_one_Si": 0, "O_O_bonds": 0}, "structure_from_the_learned_potentials": {"cell_angstrom": [10.5, 10.5, 30.0], "elements": "O O O Si O Si O Si O O O Si Si O Si O Si O O Si O O O Si Si O O O Si Si O Si O Si O Si O Si O Si O O Si O Si O O O O Si O O O O O O O O O O Si O Si O Si O O O O O Si O O O O O Hf O Hf Hf Hf Hf O O O O Hf O O Hf O O Hf O O Hf O O Hf O O O Hf O O O O Hf O Hf Hf O O O Hf O Hf O Hf O Hf O O Hf O O O O O O O O O O Hf Hf O Hf O Hf O O Hf O O O Cs O O O Cs Cs Cs O Te Te O O O Te Te O", "tags": "000101100101110000010110110111000110101010011011010010101100001101010001111121112211212122222212221121112121221222111212111222212112112122122112111111111111111111", "positions_angstrom": [[5.747, 2.725, 7.481], [1.735, 3.892, 5.512], [0.318, 4.396, 7.658], [6.278, 3.046, 8.945], [6.294, 5.914, 7.341], [4.764, 3.706, 11.413], [1.408, 3.876, 9.916], [0.259, 4.372, 6.031], [9.318, 0.576, 5.25], [8.211, 5.522, 12.039], [5.131, 6.697, 5.245], [9.817, 8.777, 11.091], [0.641, 5.038, 9.075], [0.657, 2.199, 11.866], [8.843, 1.992, 5.91], [10.344, 5.91, 5.628], [7.461, 5.685, 8.443], [9.013, 8.357, 5.89], [1.593, 8.544, 7.614], [6.709, 8.966, 10.919], [6.5, 4.325, 5.29], [5.689, 8.936, 9.656], [10.138, 10.159, 11.95], [5.953, 2.95, 5.892], [1.637, 7.993, 9.11], [6.471, 7.656, 11.902], [3.918, 0.04, 8.477], [9.814, 5.45, 9.96], [9.775, 5.768, 11.549], [4.288, 8.962, 8.827], [9.634, 3.344, 5.421], [9.035, 6.769, 6.092], [1.346, 0.962, 8.283], [1.462, 3.62, 11.507], [2.261, 3.189, 17.234], [6.416, 5.857, 5.711], [0.423, 8.672, 9.931], [2.049, 9.017, 6.132], [6.822, 1.767, 9.792], [10.226, 0.905, 8.314], [6.999, 6.337, 9.844], [4.352, 7.884, 7.584], [3.193, 3.701, 6.24], [1.545, 6.379, 9.068], [6.774, 6.11, 11.432], [0.735, 9.336, 5.274], [3.06, 8.43, 9.785], [4.313, 4.969, 16.383], [9.304, 1.963, 7.48], [6.845, 1.47, 11.39], [8.743, 6.346, 7.665], [9.842, 10.011, 7.587], [5.538, 5.11, 11.844], [4.4, 3.028, 5.327], [8.3, 8.902, 10.522], [3.531, 5.275, 6.721], [4.993, 3.623, 9.804], [3.128, 3.62, 11.848], [7.236, 1.981, 5.575], [2.794, 10.474, 6.239], [9.833, 9.723, 5.987], [7.792, 6.409, 5.137], [9.881, 1.217, 11.432], [8.393, 1.723, 11.939], [3.943, 6.858, 6.347], [9.788, 1.101, 9.841], [7.516, 4.09, 8.76], [10.01, 7.359, 11.922], [2.828, 7.73, 5.534], [3.059, 2.506, 7.362], [2.815, 0.906, 7.592], [6.476, 10.404, 11.674], [4.238, 4.153, 19.027], [8.323, 8.673, 16.726], [5.82, 1.559, 17.47], [5.763, 8.201, 21.242], [0.504, 5.616, 24.433], [1.541, 5.09, 15.29], [7.484, 3.996, 20.552], [0.268, 1.767, 20.79], [2.255, 8.28, 23.328], [7.503, 5.616, 24.433], [3.309, 1.716, 19.201], [2.895, 8.325, 21.013], [7.504, 6.869, 22.849], [2.887, 9.844, 18.292], [9.253, 8.28, 23.331], [5.779, 3.072, 21.218], [7.501, 4.145, 23.045], [5.75, 3.029, 23.335], [0.502, 9.395, 23.045], [9.252, 4.468, 24.86], [7.504, 0.364, 24.439], [7.501, 1.618, 22.857], [5.251, 0.372, 20.3], [0.503, 0.363, 24.439], [5.758, 9.717, 24.86], [2.253, 4.466, 24.862], [4.129, 6.662, 20.745], [1.944, 2.892, 21.203], [7.506, 9.397, 23.042], [9.332, 8.003, 21.273], [7.463, 7.255, 20.602], [7.398, 1.852, 19.732], [5.748, 1.661, 24.811], [8.787, 5.601, 20.546], [2.251, 6.909, 24.8], [0.335, 6.137, 20.59], [5.753, 6.912, 24.803], [4.002, 5.616, 24.431], [5.294, 2.323, 19.336], [4.0, 4.143, 23.043], [9.251, 9.715, 24.863], [9.254, 1.659, 24.811], [2.272, 3.762, 19.421], [9.318, 0.333, 21.022], [1.951, 1.032, 17.619], [2.25, 1.656, 24.814], [10.065, 9.322, 19.82], [5.75, 4.471, 24.857], [3.289, 10.119, 20.15], [7.172, 6.914, 18.594], [0.034, 8.994, 15.176], [2.251, 3.026, 23.338], [0.503, 6.868, 22.848], [4.003, 6.869, 22.848], [2.255, 9.714, 24.858], [0.584, 4.817, 19.14], [9.255, 6.91, 24.805], [0.71, 1.059, 15.966], [1.269, 10.453, 20.436], [0.503, 1.616, 22.856], [2.423, 5.556, 20.693], [0.741, 2.141, 18.888], [9.251, 3.028, 23.337], [5.501, 5.544, 18.01], [4.0, 1.617, 22.856], [5.756, 8.28, 23.329], [6.07, 5.678, 20.675], [4.005, 0.364, 24.438], [4.008, 9.396, 23.044], [5.75, 9.754, 15.65], [7.262, 0.298, 20.863], [0.503, 4.143, 23.046], [0.485, 4.818, 12.178], [10.473, 10.085, 17.916], [9.412, 3.504, 17.193], [3.421, 0.948, 16.024], [4.38, 6.968, 18.801], [9.255, 3.072, 21.239], [2.297, 10.01, 13.667], [8.996, 6.567, 14.985], [2.105, 7.412, 17.009], [0.507, 7.629, 19.382], [2.927, 3.933, 15.614], [6.582, 8.44, 17.43], [7.868, 9.266, 19.658], [5.672, 2.455, 12.044], [6.06, 6.934, 16.397], [9.684, 10.301, 16.154], [5.284, 1.048, 15.76], [6.787, 4.047, 18.642]]}, "structure_after_r2SCAN": {"cell_angstrom": [10.5, 10.5, 30.0], "elements": "O O O Si O Si O Si O O O Si Si O Si O Si O O Si O O O Si Si O O O Si Si O Si O Si O Si O Si O Si O O Si O Si O O O O Si O O O O O O O O O O Si O Si O Si O O O O O Si O O O O O Hf O Hf Hf Hf Hf O O O O Hf O O Hf O O Hf O O Hf O O Hf O O O Hf O O O O Hf O Hf Hf O O O Hf O Hf O Hf O Hf O O Hf O O O O O O O O O O Hf Hf O Hf O Hf O O Hf O O O Cs O O O Cs Cs Cs O Te Te O O O Te Te O", "tags": "000101100101110000010110110111000110101010011011010010101100001101010001111121112211212122222212221121112121221222111212111222212112112122122112111111111111111111", "positions_angstrom": [[5.747, 2.725, 7.481], [1.735, 3.892, 5.512], [0.318, 4.396, 7.658], [6.273, 3.05, 8.96], [6.294, 5.914, 7.341], [4.766, 3.718, 11.42], [1.41, 3.886, 9.925], [0.259, 4.372, 6.031], [9.318, 0.576, 5.25], [8.201, 5.531, 12.03], [5.131, 6.697, 5.245], [9.822, 8.783, 11.106], [0.634, 5.037, 9.094], [0.653, 2.215, 11.85], [8.843, 1.992, 5.91], [10.344, 5.91, 5.628], [7.461, 5.685, 8.443], [9.013, 8.357, 5.89], [1.593, 8.544, 7.614], [6.719, 8.978, 10.917], [6.5, 4.325, 5.29], [5.703, 8.95, 9.635], [10.146, 10.162, 11.946], [5.953, 2.95, 5.892], [1.629, 7.992, 9.119], [6.443, 7.672, 11.875], [3.918, 0.04, 8.477], [9.809, 5.459, 9.961], [9.765, 5.777, 11.564], [4.294, 8.962, 8.838], [9.634, 3.344, 5.421], [9.035, 6.769, 6.092], [1.346, 0.962, 8.283], [1.466, 3.632, 11.528], [2.444, 3.1, 17.294], [6.416, 5.857, 5.711], [0.415, 8.676, 9.919], [2.049, 9.017, 6.132], [6.82, 1.764, 9.777], [10.226, 0.905, 8.314], [7.0, 6.336, 9.836], [4.352, 7.884, 7.584], [3.193, 3.701, 6.24], [1.537, 6.38, 9.037], [6.77, 6.125, 11.441], [0.735, 9.336, 5.274], [3.061, 8.419, 9.771], [4.59, 4.793, 16.473], [9.304, 1.963, 7.48], [6.853, 1.478, 11.387], [8.743, 6.346, 7.665], [9.842, 10.011, 7.587], [5.532, 5.126, 11.827], [4.4, 3.028, 5.327], [8.307, 8.908, 10.516], [3.531, 5.275, 6.721], [4.995, 3.636, 9.8], [3.134, 3.632, 11.822], [7.236, 1.981, 5.575], [2.794, 10.474, 6.239], [9.833, 9.723, 5.987], [7.792, 6.409, 5.137], [9.896, 1.216, 11.442], [8.401, 1.731, 11.912], [3.943, 6.858, 6.347], [9.806, 1.098, 9.837], [7.516, 4.09, 8.76], [10.012, 7.364, 11.91], [2.828, 7.73, 5.534], [3.059, 2.506, 7.362], [2.815, 0.906, 7.592], [6.475, 10.415, 11.655], [4.463, 4.022, 19.127], [8.57, 8.504, 16.837], [6.104, 1.378, 17.596], [5.996, 8.057, 21.352], [0.74, 5.466, 24.547], [1.901, 4.978, 15.24], [7.735, 3.832, 20.694], [0.52, 1.607, 20.918], [2.491, 8.13, 23.443], [7.739, 5.467, 24.547], [3.553, 1.59, 19.271], [3.151, 8.179, 21.104], [7.741, 6.719, 22.964], [3.128, 9.698, 18.388], [9.489, 8.13, 23.446], [6.006, 2.934, 21.324], [7.738, 3.995, 23.16], [5.987, 2.879, 23.449], [0.739, 9.245, 23.16], [9.488, 4.319, 24.975], [7.741, 0.214, 24.553], [7.737, 1.468, 22.972], [5.489, 0.244, 20.403], [0.74, 0.213, 24.554], [5.994, 9.567, 24.975], [2.49, 4.317, 24.977], [4.36, 6.504, 20.87], [2.184, 2.754, 21.303], [7.742, 9.248, 23.156], [9.579, 7.848, 21.383], [7.695, 7.114, 20.732], [7.643, 1.707, 19.866], [5.984, 1.511, 24.926], [9.01, 5.458, 20.657], [2.488, 6.759, 24.915], [0.546, 6.0, 20.713], [5.989, 6.762, 24.917], [4.238, 5.466, 24.545], [5.54, 2.18, 19.456], [4.236, 3.993, 23.157], [9.487, 9.565, 24.978], [9.491, 1.509, 24.926], [2.488, 3.646, 19.538], [9.552, 0.183, 21.144], [2.21, 0.896, 17.753], [2.487, 1.507, 24.928], [10.29, 9.171, 19.946], [5.987, 4.321, 24.971], [3.538, 9.962, 20.256], [7.418, 6.773, 18.699], [0.222, 8.816, 15.252], [2.487, 2.876, 23.452], [0.739, 6.718, 22.962], [4.24, 6.719, 22.962], [2.492, 9.564, 24.973], [0.797, 4.694, 19.238], [9.492, 6.76, 24.919], [0.978, 0.825, 16.061], [1.516, 10.306, 20.519], [0.739, 1.466, 22.97], [2.64, 5.42, 20.796], [0.983, 1.998, 18.995], [9.487, 2.878, 23.451], [5.739, 5.385, 18.156], [4.236, 1.468, 22.97], [5.992, 8.13, 23.443], [6.298, 5.542, 20.754], [4.242, 0.214, 24.553], [4.244, 9.246, 23.159], [6.02, 9.713, 15.651], [7.5, 0.152, 20.999], [0.739, 3.993, 23.16], [0.48, 4.83, 12.168], [10.672, 9.912, 18.022], [9.59, 3.268, 17.403], [3.696, 0.848, 16.16], [4.624, 6.825, 18.914], [9.511, 2.925, 21.344], [2.564, 9.76, 13.991], [9.363, 6.325, 15.271], [2.333, 7.223, 17.184], [0.729, 7.478, 19.492], [3.207, 3.778, 15.703], [6.842, 8.264, 17.546], [8.103, 9.11, 19.771], [5.691, 2.472, 12.02], [6.32, 6.783, 16.498], [9.923, 10.128, 16.267], [5.549, 0.974, 15.879], [7.022, 3.889, 18.77]]}, "run_times": ["melt and quench of 2 cells with the learned potential PET-MAD, 64 runs (162 atoms): 2,031 to 5,428 s each on 4 vCPUs (AMD EPYC, Intel Xeon).", "r²SCAN relaxation, 127 runs (162 atoms): 138 to 1,164 s each on 16 vCPUs (AMD EPYC, Intel Xeon).", "HSE06 single point, 4 runs (162 atoms): 661 to 1,314 s each on 16 vCPUs (AMD EPYC, Intel Xeon)."]}